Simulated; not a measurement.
{"formula": "AgAsF6", "space_group": "R-3", "property": "refractive index and optical absorption", "method": {"name": "r²SCAN by independent particles, moved to HSE06's gap, without excitons, local fields, phonons or spin–orbit coupling", "program": "dft", "known_error": "In our tests on 54 crystals with direct gaps over 1.2 eV, it missed the refractive index measured below the gap by 3% on average, while Abbe numbers were about a quarter too high, and absorption near the edge was often only half the measured."}, "notes": ["The onsets rest on HSE06's gap, which is too narrow in such halides, and leave out excitons, which lower a real edge and so take back part of that error. In our tests on five, that gap lay from 1.5 eV under the measured edge of absorption to 0.3 above it.", "The remaining notes are on the crystal's structure and ground state.", "r²SCAN puts Cu's and Ag's filled d levels too high, so such a compound's gap is typically 1 to 2 eV too narrow, and can close."], "caution": "Some of these results are doubtful; see the notes after them.", "values": {"refractive_index_at_long_wavelengths": 1.49, "electronic_permittivity": 2.21, "refractive_index_at_589_nm": 1.5, "refractive_index_at_589_nm_by_polarisation": {"across c": 1.49, "along c": 1.5}, "birefringence_at_long_wavelengths": 0.004, "birefringence_at_589_nm": 0.005, "abbe_number": 65, "onset_of_direct_absorption_at_1_per_μm_eV": 4.92, "onset_above_band_gap_eV": 0.43, "onset_of_direct_absorption_at_10_per_μm_eV": 6.14, "direct_absorption_at_589_nm_per_μm": 0, "efficiency_of_an_ideal_solar_cell_0.5_μm_thick_by_direct_absorption_percent": 0.0}, "structure": {"cell": {"a": 5.17, "c": 14.512}, "sites": [["Ag", "3a", 0, 0, 0], ["As", "3b", 0, 0, 0.5], ["F", "18f", 0.0377, 0.292, 0.4306]], "relaxed_in": "r²SCAN", "starting_structure": "a calculated one from the Alexandria database"}, "ground_state": {"method": "r²SCAN", "program": "dft", "energy_above_hull_meV_per_atom": 0, "magnetic_order": "none"}, "notes_on_the_results": {"notes": ["Every transition is moved up by 1.60 eV, which makes the least direct gap 4.49 eV, as in HSE06. That is also its band gap.", "The transition across r²SCAN's least direct gap, at Γ, is forbidden or nearly so: its Kane energy 2|p|²/m is under 0.01 eV. No transition at that point up to 3.0 eV higher has a mean Kane energy of 1 eV.", "Direct absorption that is under 1 per μm, but can still matter in a thick piece, begins at the least direct gap of 4.49 eV.", "The polarisations' onsets lie close together: their spread, from where one reaches 1 per μm to where all do, is 0.06 eV.", "Up to 11 eV, the mean ε₂, smoothed, has peaks of 0.73 at 6.3 eV and 1.2 at 10.3 eV.", "Spin–orbit coupling, which is left out, narrows the band gap by 0.10 eV, and may move the onsets by as much."]}, "run_times": {"this_property": ["HSE06 single point with band energies (8 atoms, 98 k-points, bands at 4 k-points): 13 s on 16 vCPUs (AMD EPYC).", "r²SCAN single point with independent-particle optics, 2 runs (8 atoms, 196 k-points): 8 s (1 k-point for the optics, 14 empty bands) and 2.1 min (25 empty bands) on 4 vCPUs (AMD EPYC).", "Together these used 13 vCPU-minutes."]}}